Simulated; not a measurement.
{"film": "amorphous SrTiO₃", "guest": "V", "method": "Plane-wave PAW DFT in our DFT code, at Γ, in fixed periodic cells with one added atom of the guest. Many starts were proposed by a learned potential, and r²SCAN found every structure here, with a cutoff of 330 eV, coarse grids and a held total spin. Energies are single points at those structures, with a free spin and the program's search for lower electronic states, in r²SCAN, r²SCAN+rVV10 and PBEsol at 570 eV, and in HSE06 and DD-PBE0 at 510 eV. (The cutoffs are smooth, and the program's warnings quote their upper ends, 10% higher.) Another method may prefer another site, spin or path than r²SCAN's. DD-PBE0 is PBE0 with 1/ε∞ of exact exchange, here 0.26. A full shell with a wide gap was tested for a magnetic state only in r²SCAN. There is no spin–orbit coupling, and no thermal or zero-point term. A cell's highest filled and lowest empty Kohn–Sham levels are given where they lie at the guest, shifted for its images, which can put them outside the gap.", "cells": "The film is modelled by 6 periodic cells, with no surface, which were chosen from 8 for a low energy and a wide gap. First the learned potential PET-MAD-S 1.6 quenched them from the melt at a median rate of about 60 K/ps, with springs to keep hot anions from pairing. r²SCAN, in an earlier build of our DFT code, then aged each by keeping whichever of over 100 local disturbances lowered it, and r²SCAN+rVV10 relaxed it to zero stress. This record uses 2 of them.", "check_against_measurements": "We found no measured energy of solution or charge level to check these against. Ten ions' bonds in silica, two silicate glasses and As₂Se₃ were a mean of 3.7% from those in X-ray absorption, and mostly too long, which missed our mark of 3%. The measured ions have compensating charges nearby, which these lack, and six are in a glass of another composition.", "known_errors": "Cells scatter by a median 0.14 eV, and in 10 trials another seed's first search moved the stablest energy by a mean of 0.15 eV (each about 6% of a typical one), and at worst by 0.65 eV. In cells four times as large, 9 energies at charge +1 moved by a mean of 0.02 eV (about 1%), 16 at +2 by 0.10 eV (2%), and 10 at higher charges by 0.25 eV (5%), and at worst by 0.53 eV. About a tenth of charged sites have a potential that is centred away from the guest, and can be further off. VASP's r²SCAN, at the same structures, differed from 21 energies of solution by a mean of 0.04 eV (1.5%). A search twice as hard found a site over 0.1 eV lower for 16 of 81 charges, and ended that much higher for 3. Real films have rarer and deeper sites, and other defects, than a few small cells do, and their density may differ.", "film_alone": {"atoms_in_a_cell": {"O": 63, "Sr": 21, "Ti": 21}, "density_g_per_cm3": 4.22, "r²SCAN_permittivity_at_Γ_as_a_median_of_three_cells": {"static": 15.32, "optical": 3.8}, "gap_at_Γ_eV": {"r²SCAN": 3.57, "r²SCAN+rVV10": 3.56, "PBEsol": 3.17, "HSE06": 4.8, "DD-PBE0": 5.67}}, "definitions": "An energy of solution is that of moving one atom from its own crystal (bcc V, relaxed in each semilocal method on a dense mesh), or from the vacuum, to the lowest site found in a cell. Any electrons go to or from the middle of that method's gap. A real contact sets another Fermi level, and each eV higher adds the charge × 1 eV, so a negative energy needn't mean that the metal dissolves. A charge is the whole cell's, and needn't be the guest's oxidation state. Its images are corrected by Kumagai and Oba's scheme. Charges from 0 to +5 were tried. A learned potential relaxed over 100 starts in a cell, in its voids and its bonds, and at each charge r²SCAN relaxed the lowest few and some others. In cell 1 r²SCAN also started from low sites found there for Ir, Mo and W. In cell 2 r²SCAN also started from low sites found there for W, Rh and Au. The guest replaces no atom, so a slow reaction with the film could end lower. A charge has values only if r²SCAN leaves no loose electron, hole or spin in the film in at least half of the cells, though the film's own bonds may take up or give a pair of electrons. A level under 0 or over the gap lies in a band. Two of the film's atoms count as bonded up to 0.33 Å over their covalent radii's sum, unless both are Si, Ge, B or P and they share two or more N, O or C neighbours. A bond is listed as broken or made only if their distance also changes by over 0.5 Å, and a metal's contacts with metals, Si or Ge aren't listed.", "stablest_charge_at_mid-gap": {"r²SCAN": "+4", "PBEsol": "+4", "HSE06": "+4", "DD-PBE0": "+4"}, "its_mean_energy_of_solution_eV": {"from_the_free_atom": {"r²SCAN": -7.99, "r²SCAN+rVV10": -8.34, "PBEsol": -8.62, "HSE06": -7.6, "DD-PBE0": -7.64}}, "references'_moments_μB": {"the_free_atom": 5.0}, "mean_charge_levels_over_the_valence_edge_eV": {"r²SCAN": {"+4/+3": 2.0, "+3/+2": 2.56}, "r²SCAN+rVV10": {"+5/+4": 1.01, "+4/+3": 2.0, "+3/+2": 2.56}, "PBEsol": {"+5/+4": 1.12, "+4/+3": 2.08, "+3/+2": 2.36}, "HSE06": {"+5/+4": 1.49, "+4/+3": 2.51, "+3/+2": 3.39}, "DD-PBE0": {"+5/+4": 1.89, "+4/+3": 2.93, "+3/+2": 3.84}}, "methods_agree_on": {"the_stablest_charge": true, "the_sign_from_its_crystal": true, "the_sign_from_the_free_atom": true}, "by_charge": {"+2": {"mean_from_its_crystal_eV": {"r²SCAN": -2.34, "r²SCAN+rVV10": -2.43, "PBEsol": -1.38}, "mean_from_the_free_atom_eV": {"r²SCAN": -6.99, "r²SCAN+rVV10": -7.34, "PBEsol": -7.36, "HSE06": -6.51, "DD-PBE0": -6.55}, "r²SCAN_lowest_sites": {"cell 1": {"from_its_crystal_eV": -2.57, "charge_correction_in_that_eV": 0.14, "film's_bonds_changed": {"broken": {"Sr–O": 44, "Ti–O": 15}, "made": {"Sr–O": 44, "Ti–O": 18}}, "neighbours_Å": "O 1.96, O 2.00, O 2.02, O 2.06, O 2.09, O 2.16", "guest's_Bader_charge_e": 1.73, "cell's_moment_μB": 3.0, "guest's_Hirshfeld_moment_μB": 2.02, "highest_filled_level": {"over_the_film's_valence_edge_eV": 2.91, "share_on_the_guest": 0.62}}, "cell 2": {"charge_correction_in_that_eV": 0.41, "film's_bonds_changed": "none", "neighbours_Å": "O 1.98, O 2.00, O 2.02, O 2.08, O 2.12", "guest's_Bader_charge_e": 1.59, "cell's_moment_μB": 3.0, "guest's_Hirshfeld_moment_μB": 2.26, "highest_filled_level": {"over_the_film's_valence_edge_eV": 1.97, "share_on_the_guest": 0.72}}}}, "+3": {"mean_from_its_crystal_eV": {"r²SCAN": -3.12, "r²SCAN+rVV10": -3.2, "PBEsol": -2.16}, "mean_from_the_free_atom_eV": {"r²SCAN": -7.77, "r²SCAN+rVV10": -8.12, "PBEsol": -8.13, "HSE06": -7.5, "DD-PBE0": -7.55}, "r²SCAN_lowest_sites": {"cell 1": {"from_its_crystal_eV": -3.79, "charge_correction_in_that_eV": 0.51, "film's_bonds_changed": {"broken": {"Sr–O": 43, "Ti–O": 15}, "made": {"Sr–O": 42, "Ti–O": 18}}, "neighbours_Å": "O 1.86, O 1.94, O 1.97, O 1.98, O 2.13, O 2.23", "guest's_Bader_charge_e": 1.92, "cell's_moment_μB": 2.0, "guest's_Hirshfeld_moment_μB": 1.55, "highest_filled_level": {"over_the_film's_valence_edge_eV": 1.96, "share_on_the_guest": 0.68}}, "cell 2": {"charge_correction_in_that_eV": 0.93, "film's_bonds_changed": "none", "guest's_Bader_charge_e": 1.85, "cell's_moment_μB": 2.0, "guest's_Hirshfeld_moment_μB": 1.66, "highest_filled_level": {"over_the_film's_valence_edge_eV": 1.19, "share_on_the_guest": 0.71}, "lowest_empty_level": {"over_the_film's_valence_edge_eV": 2.37, "share_on_the_guest": 0.47}, "atoms_within_3.6_Å_of_the_guest_xyz": "O 1.36 -0.43 1.20; O -1.36 -1.01 0.81; O 0.38 -1.46 -1.24; O 0.49 1.16 -1.54; O -0.64 1.28 1.57; Ti -0.05 -0.73 2.61; Ti 0.97 -0.40 -2.63; Ti -2.46 0.53 1.60; Sr -0.56 3.22 -0.01; O -3.01 1.37 0.03; Sr 3.54 -0.10 -0.20"}}}, "+4": {"mean_from_the_free_atom_eV": {"r²SCAN": -7.99, "r²SCAN+rVV10": -8.34, "PBEsol": -8.62, "HSE06": -7.6, "DD-PBE0": -7.64}, "r²SCAN_lowest_sites": {"cell 1": {"from_its_crystal_eV": -4.21, "film's_bonds_changed": {"broken": {"Sr–O": 42, "Ti–O": 15}, "made": {"Sr–O": 41, "Ti–O": 18}}, "neighbours_Å": "O 1.78, O 1.83, O 1.84, O 1.96, O 2.09, O 2.37", "guest's_Bader_charge_e": 2.12, "cell's_moment_μB": 1.0, "guest's_Hirshfeld_moment_μB": 0.85, "highest_filled_level": {"over_the_film's_valence_edge_eV": 1.08, "share_on_the_guest": 0.66}, "lowest_empty_level": {"over_the_film's_valence_edge_eV": 2.27, "share_on_the_guest": 0.63}}, "cell 2": {"charge_correction_in_that_eV": 1.27, "film's_bonds_changed": {"broken": {"Sr–O": 5, "Ti–O": 5}, "made": {"Sr–O": 6, "Ti–O": 3}}, "neighbours_Å": "O 1.72, O 1.94, O 1.96, O 1.99, O 2.00, O 2.15", "guest's_Bader_charge_e": 2.14, "cell's_moment_μB": 1.0, "guest's_Hirshfeld_moment_μB": 0.93, "highest_filled_level": {"over_the_film's_valence_edge_eV": 0.62, "share_on_the_guest": 0.73}, "lowest_empty_level": {"over_the_film's_valence_edge_eV": 2.14, "share_on_the_guest": 0.6}}}}}, "charges_with_no_value": {"0": "In r²SCAN an electron lies in the film, away from the guest, in most or all of the cells.", "+1": "In r²SCAN an electron lies in the film, away from the guest, in most or all of the cells."}, "doubts": ["Some of these results are doubtful; see the notes after them."], "notes_on_the_results": {"doubts": ["At charge +2 in cell 1, in PBEsol, much of the spin lies in the film, away from the guest.", "At charge +2 in cell 1, the program questions the state or energy in HSE06 and DD-PBE0 (changed_orbitals).", "At charge +5, the cells' sites rank quite differently in PBEsol than in r²SCAN, so the mean there is probably too high, and its levels unsure."]}, "run_times": ["the guest's starting places, by geometry alone, 2 runs: 6 s each on 4 vCPUs (AMD EPYC 9755).", "relaxations with a learned potential, and not DFT, 24 runs (106 atoms): 3 to 17 s each on one shared H100.", "relaxations at each charge, in r²SCAN at the searches' cutoff, in our DFT code, 2 runs (106 atoms): 215 to 357 s each on one H100.", "relaxations at each charge, in r²SCAN at the searches' cutoff, in our DFT code, 13 runs (106 atoms): 351 to 4,998 s each on 4 vCPUs (AMD EPYC 9755).", "relaxations of the film with the guest taken out, in r²SCAN at the searches' cutoff, in our DFT code, 9 runs (105 atoms): 282 to 2,646 s each on 4 vCPUs (AMD EPYC 9755).", "single points in r²SCAN, with the search for lower states, in our DFT code, 7 runs (105 atoms): 88 to 817 s each on 8 vCPUs (AMD EPYC 9755).", "single points in r²SCAN, then r²SCAN+rVV10, then PBEsol, with the search for lower states, in our DFT code, 14 runs (105 to 106 atoms): 117 to 803 s each on 8 vCPUs (AMD EPYC, AMD EPYC 9755).", "single points in HSE06, then DD-PBE0, with the search for lower states, in our DFT code, 2 runs (105 atoms): 17 to 21 s each on one H200.", "single points in HSE06, then DD-PBE0, with the search for lower states, in our DFT code, 5 runs (106 atoms): 464 to 2,971 s each on 16 vCPUs (AMD EPYC 9755).", "single points in HSE06, then DD-PBE0, with the search for lower states, in our DFT code, 7 runs (106 atoms): 24 to 88 s each on one H100.", "the free atom in r²SCAN, in our DFT code (1 atoms): 92 s on 8 vCPUs (AMD EPYC).", "the free atom in r²SCAN+rVV10, in our DFT code (1 atoms): 97 s on 8 vCPUs (AMD EPYC).", "the free atom in PBEsol, in our DFT code (1 atoms): 85 s on 8 vCPUs (AMD EPYC).", "the free atom in HSE06, in our DFT code (1 atoms): 114 s on 8 vCPUs (AMD EPYC).", "the free atom in DD-PBE0, in our DFT code (1 atoms): 228 s on 8 vCPUs (AMD EPYC 9755).", "the guest's own crystal, relaxed in r²SCAN, in our DFT code (1 atoms): 15 s on 8 vCPUs (AMD EPYC).", "the guest's own crystal, relaxed in r²SCAN+rVV10, in our DFT code (1 atoms): 14 s on 8 vCPUs (AMD EPYC).", "the guest's own crystal, relaxed in PBEsol, in our DFT code (1 atoms): 9 s on 8 vCPUs (AMD EPYC)."]}